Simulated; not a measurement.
{"material": "amorphous B₃₅Si₃₃Al₃₂ oxynitride with 38% N", "nominal_atomic_percent": {"Al": 13.34, "B": 14.59, "N": 22.16, "O": 36.16, "Si": 13.75}, "how_its_cells_were_made": "The learned potential PET-MAD-S 1.6 cooled 6 melts of about 102 atoms (starting temperature 3600 to 4400 K) at 100 to 120 K/ps, with its pressure corrected to DFT's, to 45% of their starting temperature, and then to 300 K in a few ps. VASP, in r²SCAN+rVV10 without spin, then relaxed each glass's atoms and volume at 0 K. Springs kept the hot anions from pairing. So fast a quench leaves more disorder than a real glass has, and the composition may really crystallise or unmix.", "caution": "Some of these results are doubtful; see the notes after them.", "cell": "Number 4 of 6. One cell's values scatter about the glass's.", "atoms_in_the_cell": {"Al": 14, "B": 15, "N": 23, "O": 37, "Si": 14}, "structure": {"method": "A learned potential's quench, last relaxed in r²SCAN+rVV10 by our DFT code.", "cubic_cell_side_angstrom": 10.743, "positions_angstrom": {"Al": [[4.41, 8.53, 5.13], [9.0, 3.46, 8.41], [6.7, 6.39, 9.35], [10.22, 0.38, 4.54], [3.63, 7.42, 10.16], [2.16, 1.92, 4.84], [0.82, 9.42, 10.63], [3.73, 8.17, 2.13], [5.98, 0.35, 9.81], [9.26, 6.58, 5.23], [1.36, 6.46, 1.51], [4.16, 0.02, 1.5], [0.89, 8.91, 5.94], [3.68, 4.4, 5.42]], "B": [[10.72, 8.0, 3.53], [9.89, 7.77, 0.32], [0.84, 2.76, 7.33], [4.94, 4.88, 7.28], [0.38, 6.68, 7.06], [7.06, 4.46, 8.22], [3.12, 10.34, 9.7], [10.18, 10.32, 7.46], [4.66, 10.51, 7.59], [8.53, 1.66, 10.52], [8.49, 10.32, 6.73], [5.86, 8.59, 0.09], [6.85, 4.33, 3.08], [6.14, 6.35, 5.78], [1.47, 1.59, 9.61]], "N": [[3.4, 10.39, 8.23], [8.86, 10.04, 8.1], [7.54, 6.11, 5.6], [2.27, 5.41, 4.83], [1.47, 1.75, 8.18], [5.46, 7.38, 10.32], [1.14, 5.62, 7.33], [5.61, 9.55, 4.02], [7.39, 3.64, 4.26], [0.31, 9.41, 4.11], [9.43, 7.38, 3.55], [5.21, 9.16, 1.38], [9.7, 8.96, 10.33], [5.84, 5.17, 8.33], [1.21, 7.34, 3.13], [9.71, 0.23, 6.26], [3.59, 4.49, 7.27], [7.63, 3.64, 7.18], [5.47, 4.93, 5.84], [10.43, 7.56, 6.35], [0.8, 9.84, 7.55], [7.11, 1.32, 10.74], [1.31, 3.08, 5.95]], "O": [[3.05, 6.82, 8.68], [0.99, 4.82, 1.19], [7.89, 7.52, 8.82], [8.96, 6.94, 0.91], [7.66, 10.11, 2.14], [1.77, 0.25, 10.01], [5.79, 0.28, 8.11], [6.95, 7.62, 2.56], [4.33, 1.49, 2.3], [2.77, 9.04, 10.31], [7.48, 9.76, 6.01], [10.58, 3.52, 7.78], [9.14, 2.11, 9.45], [3.04, 6.96, 1.07], [7.64, 5.26, 2.46], [4.25, 0.25, 10.47], [0.63, 10.09, 1.5], [7.96, 4.77, 9.27], [2.94, 9.83, 2.55], [1.13, 0.98, 3.65], [6.83, 9.45, 10.18], [3.89, 7.38, 3.69], [6.5, 1.25, 5.14], [2.44, 4.6, 9.75], [2.43, 0.55, 5.87], [3.26, 3.66, 1.43], [0.52, 7.54, 0.42], [8.97, 1.34, 3.93], [4.81, 10.08, 6.24], [3.53, 3.01, 4.16], [1.37, 2.46, 10.64], [5.38, 7.42, 6.0], [5.53, 4.06, 2.66], [9.19, 1.37, 1.01], [10.21, 5.09, 5.19], [6.91, 1.77, 2.59], [2.52, 8.22, 5.46]], "Si": [[1.32, 10.22, 2.9], [7.72, 0.88, 1.53], [4.23, 3.06, 2.58], [7.51, 1.98, 4.08], [2.03, 0.28, 7.43], [8.32, 6.76, 2.41], [8.36, 8.96, 9.31], [6.19, 10.42, 5.33], [0.92, 4.73, 5.72], [2.0, 3.88, 0.39], [2.57, 5.35, 8.31], [7.19, 4.41, 5.75], [2.38, 6.97, 4.3], [6.45, 9.14, 2.63]]}}, "density": {"method": "The volume that VASP's r²SCAN+rVV10 gave after the learned potential's quench.", "known_error": "It was 4% from the measured density (root mean square) in 45 oxide glasses and dense films.", "g_per_cm3": 2.47}, "thermal_conductivity": {"method": "Calculated by the harmonic theory of Allen and Feldman, in r²SCAN+rVV10 without spin, by our plane-wave PAW DFT code. That relaxed the cell's atoms again at its volume, to 0.003 eV/Å, and found its force constants by perturbation theory, at 500 eV and Γ. They were interpolated to 4×4×4 wavevectors, with the long-ranged forces of the Born charges. A mode's diffusivity sums its couplings to the others by the heat flux, and we gave that sum's delta function a Gaussian's standard deviation of 1.8 meV, which is four spacings of the lower half of the modes. The modes have Bose–Einstein statistics, and the structure is frozen at every temperature. Anharmonicity, the long free paths of sound waves, any electrons' heat and a film's interfaces are left out.", "known_error": "It usually reads low, and it failed its check on films. For about 55 bulk oxide glasses at room temperature, it gave a median 0.8 of the measured value, and 0.65 to 1.1 for eight in ten. About a quarter of those were measured as diffusivities, which we multiplied by our own heat capacities. For 19 oxide and nitride films the median was 0.8 too, but that range was 0.5 to 1.6, and it predicted the changes between one laboratory's films no better than assuming none. In–Zn and In–Ga–Zn oxides read 0.45 to 0.75, and no oxide of Hf or Zr could be checked. Other temperatures are nearly unchecked, and the cold values can be much lower still, as Si₃N₄'s was at 100 K.", "at_300_k_w_per_m_k": 0.966, "along_x_y_and_z_at_300_k_w_per_m_k": [1.03, 0.871, 0.993], "by_temperature_w_per_m_k": {"100 K": 0.422, "150 K": 0.625, "200 K": 0.774, "250 K": 0.884, "300 K": 0.966, "400 K": 1.08, "500 K": 1.15, "600 K": 1.2}}, "dielectric_response": {"method": "Perturbation theory in r²SCAN+rVV10 by our DFT code, on a shifted 2×2×2 mesh, with the ions' part from the harmonic modes at Γ. One soft mode can dominate that part in a cell.", "known_error": "These weren't themselves checked against measurements. In 356 oxide cells both constants were a median 2% above those of a method in VASP, whose static constant erred by about 25% against measured oxides. That one was 1.6 to 1.8 times too high for five of nine films with much La or Zr, and only 0.4 to 0.6 of the four highest measured constants, those of Nb₂O₅, SrTa₂O₆, LaLuO₃ and a bismuth borate.", "electronic_dielectric_constant": 2.83, "static_dielectric_constant": 5.72, "mean_born_charges_e": {"Al": 2.73, "B": 1.94, "N": -2.02, "O": -1.78, "Si": 3.21}}, "notes_on_the_results": {"caution": ["In this cell, as last relaxed in r²SCAN+rVV10 by our DFT code, boron has only two neighbours within 2 Å at 1 of 15 sites. The learned potential's fast quench often leaves such atoms, which a real glass needn't have. In r²SCAN+rVV10, cells with them typically have a harmonic mode at 1,800 to 2,100 cm⁻¹, which cells without them lack."]}, "run_times": ["r²SCAN+rVV10 relaxation, perturbation theory with a field and Allen–Feldman sums in our DFT code (103 atoms): 337 s on 16 vCPUs (AMD EPYC)."]}